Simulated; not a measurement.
{"formula": "Mg2GeO4", "space_group": "Imma", "property": "point defect", "of": {"defect": "O vacancy", "site": ["O", "8i", 0.2221, 0.25, 0.0007]}, "method": {"name": "DD-RSH-CAM supercell at one k-point, with the atoms held where r²SCAN left them after a search in PBEsol, and corrected for its size", "program": "VASP 6.6.1, with our DFT code for the band gap and the permittivities, and pydefect 0.10.1 for the correction", "known_error": "Seven anion vacancies' levels were 0.2 eV from measured ones on average."}, "notes": ["The remaining notes are on the crystal's structure and ground state.", "The gap in r²SCAN is typically 20 to 30% too narrow, by our tests."], "caution": "Some of these results are doubtful; see the notes after them.", "structure": {"cell": {"a": 5.891, "b": 5.871, "c": 8.355}, "sites": [["Mg", "4c", 0.25, 0.25, 0.25], ["Mg", "4e", 0, 0.25, 0.6396], ["Ge", "4a", 0, 0, 0], ["O", "8h", 0, 0.0141, 0.2208], ["O", "8i", 0.2221, 0.25, 0.0007]], "relaxed_in": "r²SCAN", "starting_structure": "a guess, made by putting other elements into another crystal's structure, and relaxing or resizing it with learned potentials"}, "values": {"host_band_gap_eV": 6.91, "stable_charges": [2, 1, 0, -1, -2], "transition_levels": [{"charges": "+2/+1", "above_valence_band_eV": 4.84, "below_conduction_band_eV": 2.07}, {"charges": "+1/0", "above_valence_band_eV": 4.89, "below_conduction_band_eV": 2.03}, {"charges": "0/-1", "above_valence_band_eV": 6.63, "below_conduction_band_eV": 0.28}, {"charges": "-1/-2", "above_valence_band_eV": 6.84, "below_conduction_band_eV": 0.07}]}, "ground_state": {"method": "r²SCAN", "program": "our DFT code", "energy_above_hull_meV_per_atom": 52, "magnetic_order": "none"}, "notes_on_the_results": {"notes": ["Charges from +2 to −2 were calculated, in a supercell of 84 atoms whose images lie 10.2 Å apart. There, at one mean-value k-point, away from Γ, VASP relaxed 13 defect structures with PBEsol, and then, with r²SCAN, the best at each charge that the defect held. A relaxation stops, often at its first step in the second functional, once it is predicted to gain under 4 meV more in the first or 8 meV in the second, and that gain is counted. One that runs out of steps may have up to 50 meV left. The size correction (after Kumagai and Oba) uses a static permittivity of 7.1 to 12.8 by axis. Of two sites it is on the one that is lowest at a charge of +2, by 0.09 eV in PBEsol. Its other charges were started only there, and on another site its levels may differ.", "VASP then ran DD-RSH-CAM on five of the defect's structures and on the perfect cell, with the atoms held. Those are the states that were stable in r²SCAN or might become so, and the hybrid hasn't tested any other charge. The valence-band top is the perfect cell's highest level, moved by r²SCAN's step from its k-point to the true top, and the gap of 6.9 eV is DD-RSH-CAM's by our DFT code. DD-RSH-CAM's share of exact exchange falls from 100% at short range to 32% at long range, which is the inverse of the crystal's electronic permittivity, and is half way between at 0.3 Å.", "As the Fermi level rises through the gap, the defect's charge goes from +2 to +1, then 0, then −1, then −2. (+2/+1) lies 4.84 eV above the valence-band top and 2.07 eV below the conduction-band bottom. (+1/0) lies 4.89 eV above the valence-band top and 2.03 eV below the conduction-band bottom. (0/−1) lies 6.63 eV above the valence-band top and 0.28 eV below the conduction-band bottom. (−1/−2) lies 6.84 eV above the valence-band top and 0.07 eV below the conduction-band bottom.", "Counting from the valence-band top, the study from r²SCAN's energies, in HSE06's gap of 4.9 eV, has (+2/+1) at 3.08 eV; (+1/0) at 3.18 eV. That puts (+2/+1) 1.85 eV and (+1/0) 1.75 eV below HSE06's conduction-band bottom.", "At a charge of +2, its 2 nearest Ge (at first 1.97 Å away) move about 0.25 Å outwards, and its 2 nearest Mg (at first 2.01 to 2.09 Å away) move by 0.2 to 0.9 Å outwards. At a charge of +1, with one unpaired electron and 61% of the atoms' spin on one Ge and three O, its 2 nearest Ge (at first 1.97 Å away) move about 0.1 Å outwards, and its 2 nearest Mg (at first 2.01 to 2.09 Å away) move by 0.1 to 0.8 Å outwards. At a charge of 0, its 2 nearest Ge (at first 1.97 Å away) move about 0.05 Å inwards, and its 2 nearest Mg (at first 2.01 to 2.09 Å away) move about 0.05 Å outwards. At a charge of −1, with one unpaired electron and 46% of the atoms' spin on two Ge, its 2 nearest Ge (at first 1.97 Å away) move about 0.1 Å inwards, and its 2 nearest Mg (at first 2.01 to 2.09 Å away) move by under 0.05 Å on average. At a charge of −2, its 2 nearest Ge (at first 1.97 Å away) move about 0.2 Å inwards, and its 2 nearest Mg (at first 2.01 to 2.09 Å away) move by under 0.05 Å on average.", "At a charge of +1, DD-RSH-CAM leaves a force of 0.8 eV/Å, net of any in the perfect cell, on an atom, so that state might gain up to some tenths of an eV by relaxing.", "That near the conduction-band bottom, and at so high a charge, (−1/−2) may not lie in the gap at all, given the error of the correction for the cell's size.", "The charges +1 and −1 are stable by 0.10 eV at most, which is within this method's error, so they may not all be stable. In our tests on nine oxides of Zn, Cd or main-group metals, DD-RSH-CAM's gap was always wider than the measured one, by 0.7 eV on average. So this gap may be too wide, and levels may lie nearer one edge or both than is given.", "The remaining notes are on the crystal's structure and ground state.", "The crystal lies 52 meV per atom above another structure of this formula, a measured one (COD 9010486) in space group Fd-3m."]}, "run_times": {"this_property": ["Our DFT code, r²SCAN DFPT permittivity and Born charges with their ground state (14 atoms, 72 k-points, further k-points of its own for the field's response): 11 s on 16 vCPUs (AMD EPYC).", "Our DFT code, RPA@r²SCAN dielectric matrix at one q-point with its ground state (14 atoms, 4 k-points, 1,297 empty bands, 150 eV screening cutoff): 10 s on 16 vCPUs (AMD EPYC).", "Our DFT code, DD-RSH-CAM single point (14 atoms, 48 k-points): 15 s on 16 vCPUs (AMD EPYC).", "Our DFT code, DD-RSH-CAM's screened stand-in single point with band energies (14 atoms, 48 k-points, bands at 2 k-points): 31 s on 16 vCPUs (Intel Xeon).", "Our DFT code, r²SCAN single point (14 atoms, 72 k-points): 4 s on 4 vCPUs (AMD EPYC).", "Our DFT code, HSE06 single point with band energies (14 atoms, 48 k-points, bands at 2 k-points): 36 s on 16 vCPUs (AMD EPYC).", "Our DFT code, r²SCAN single point with band energies (14 atoms, 5×5×5 k-mesh, bands at 4 k-points): 5 s on 4 vCPUs (AMD EPYC).", "Our DFT code, r²SCAN DFPT Γ-point phonons, permittivity and Born charges with their ground state (14 atoms, 72 k-points, further k-points of its own for the field's response): 20 s on 16 vCPUs (AMD EPYC).", "pydefect, finite-size charge corrections, 18 runs: 2 to 3 s each on 4 vCPUs, summing to 48 s.", "Its runs, timed or not, include those on the perfect crystal, and the semilocal search for the defect's structures."]}}